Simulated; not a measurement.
{"film": "amorphous InGaZnO₄ of low density (5.53 g/cm³)", "defect": "one added H", "method": "Plane-wave PAW DFT in VASP 6.6.1, with the potentials In_d, Ga_d_GW, Zn, O and H, at 450 eV, in a periodic amorphous cell of about 72 metal atoms, made self-consistent at the one k-point (¼, ¼, ¼). Each run begins with a rough one in PBEsol, which in a charged cell gives a BRMIX warning, as it starts from neutral atoms. Every run is a single point at a structure that r²SCAN relaxed in our DFT code, in a cell that a learned potential had quenched. A defect's structure is a minimum from a search about one site. It needn't be the lowest there, nor its charge the stable one. The cell has one defect for about 100 O, and a uniform background cancels any charge. Its O are matched to the perfect film's by the least movement, which also names any vacant site, and a distance from the defect is from the nearest of that site and its H. r²SCAN and LAK are meta-GGAs, and HSE06 is a screened hybrid. A quadrupole coupling, as NMR sees it, is C_Q = eQV_zz/h, where V_zz is the largest principal value in size of the electric field gradient at the nucleus, with the atoms at rest and no spin. η is that tensor's asymmetry, from 0 to 1, and near 1 the sign of C_Q means little. Q is 2.85783 for ²H, −25.58 for ¹⁷O, 772 for ¹¹⁵In, 107 for ⁷¹Ga and 122 for ⁶⁷Zn, in mb (Pyykkö, Mol. Phys. 116, 1328, 2018), the last good to 8%. The cores are frozen, so their polarisation is left out. The atoms described are any H, any hydroxyl's O, the nearest metal to any H on metal and, where electrons are trapped, the nearby metal or pair of metals whose spheres gain most s electrons in r²SCAN. Beside an H, those must also match the metals that hold the electrons in our DFT code. If that leaves no O or no metal, the most changed one is added, which is that within 4 Å whose 1s level the defect moves most, up or down. In, Ga and Zn count as bonded to O within 2.65, 2.35 and 2.5 Å, and to H within 2.45, 2.2 and 2.25, and H to O within 1.3.", "film's_making": "The film is modelled by 8 cubic, periodic and stoichiometric cells of 168 atoms, with no surface and no hydrogen of their own. A learned potential cooled each from a melt, at 10 K/ps from 1,900 to 700 K, in a swollen box that it then released, which left it less dense, with wider voids. r²SCAN relaxed the cells to zero pressure, though a cube keeps a shear stress of about 1 GPa, and aged them: it put a vacancy (neutral, and +2) or a proton at each O, or a hydride beside each metal atom, relaxed, undid that and relaxed again, and kept any form that was over 0.04 eV lower with no O–O or metal–metal bond. A wider search can still find lower ones. A sputtered or ALD film isn't made so, and its structure may differ.", "known_errors": "Against PySCF's r²SCAN with all electrons in 11 small molecules, the gradients at In, Ga and Zn were on average 10 to 12% too small with the usual potentials, and 2 to 4% with semicore ones, which free the next s and p shells. With either they were about 4% too small at O, and 3% too large at H. In four cells of amorphous InGaZnO₄, semicore potentials raised In's by 10%, Ga's by 9% and Zn's by 4%. No value here is corrected for that. In five defects' cells with the usual potentials, a cutoff of 600 eV or four k-points moved an element's in r²SCAN by under 1% on average. No larger cell was tried, and no second code has repeated a film.", "lab_check": "Against seven measured couplings of Zn, Ga and O in crystalline oxides and hydroxides, r²SCAN's median miss was 20%, which misses our bar of 15%, LAK's 20% and HSE06's 18%. r²SCAN's were 20 to 26% too small at three Ga, 43% at the one Zn, and up to 17% too large at three O. With semicore potentials, which we tried afterwards, its median miss was 18%. We found none at In or H, or in a film.", "series": "Quadrupole couplings: added H atoms in amorphous InGaZnO₄ of low density (5.53 g/cm³)", "cell": {"name": "cell 4, site 130", "atoms_with_no_defect": "In24 Ga24 Zn24 O96", "side_Å": 13.16, "film's_density_g/cm³": 5.53}, "charge": "−1", "hydrogen_is": "a hydroxyl", "atoms_within_4_Å_of_the_defect_or_described_below,_by_their_numbers_in_this_cell,_xyz_in_Å": "H 168: 0.00 0.00 0.00; O 79: -0.66 0.61 -0.37; O 134: 1.49 -1.24 0.01; Ga 29: 0.32 1.96 -1.31; O 99: 1.84 0.94 -1.64; In 15: -1.66 2.00 0.98; In 3: 0.27 -2.73 0.58; Ga 33: 2.07 -0.87 -1.77; Zn 70: 2.53 -0.37 1.34; O 151: 0.12 3.06 0.37; O 92: -0.76 -2.00 2.31; O 130: 1.94 1.22 2.32; O 116: -1.72 -2.93 -0.25; O 76: -3.07 0.60 1.43; O 159: -1.12 2.38 -2.46; Ga 30: 1.26 2.89 1.79; In 0: -1.79 -0.28 3.17; O 157: 1.27 -1.99 -2.95; O 144: -3.40 -0.51 -1.84; In 4: 0.63 1.18 4.26", "about_this_form": ["In r²SCAN this form's highest filled level lies over the conduction edge or within 0.3 eV of it, so in a larger cell the band may take its electrons.", "Its H is bonded as at charge +1, and metals nearby trap the two further electrons. Except in Ga-rich films with no In, such forms nearly always lie over their site's form at +1 in HSE06, even with the Fermi level at the conduction edge.", "The film doesn't go back once this defect is undone, so its changes include a lasting rearrangement."], "nuclei": [{"nucleus": "²H of atom 168", "is": "a hydroxyl's H", "neighbours_(and_how_many_O_each_metal_has)": "nearest O at 0.973 and 1.94 Å; its O has Ga at 1.91 Å (5 O), In at 2.18 Å (5 O)", "C_Q_MHz": {"r²SCAN": 0.271, "LAK": 0.271, "HSE06": 0.272}, "η": {"r²SCAN": 0.04, "LAK": 0.04, "HSE06": 0.04}}, {"nucleus": "¹⁷O of atom 79", "is": "a hydroxyl's O", "neighbours_(and_how_many_O_each_metal_has)": "Ga at 1.91 Å (5 O), In at 2.18 Å (5 O); H at 0.973 Å", "from_the_defect_Å": 0.97, "in_the_perfect_film": "In at 2.06 Å (6 O), In at 2.14 Å (5 O), In at 2.16 Å (6 O), In at 2.42 Å (6 O)", "moved_from_there_Å": 3.51, "in_the_perfect_film_in_r²SCAN": {"C_Q_MHz": 3.45, "η": 0.58}, "C_Q_MHz": {"r²SCAN": -6.4, "LAK": -6.58, "HSE06": -6.46}, "η": {"r²SCAN": 0.55, "LAK": 0.48, "HSE06": 0.56}}, {"nucleus": "¹¹⁵In of atom 0", "is": "a metal with a share of the trapped electrons", "neighbours": "O at 2.10, 2.18, 2.34 and 2.35 Å; nearest metal In at 3.03 Å", "from_the_defect_Å": 3.65, "in_the_perfect_film": "O at 2.04, 2.06, 2.15, 2.20, 2.53 and 2.59 Å; nearest metal Zn at 2.98 Å", "moved_from_there_Å": 0.48, "s_electrons_gained_in_r²SCAN": 0.13, "in_the_perfect_film_in_r²SCAN": {"C_Q_MHz": -395, "η": 0.25}, "C_Q_MHz": {"r²SCAN": -354, "LAK": -362, "HSE06": -377}, "η": {"r²SCAN": 0.12, "LAK": 0.11, "HSE06": 0.13}}, {"nucleus": "¹¹⁵In of atom 4", "is": "a metal with a share of the trapped electrons", "neighbours": "O at 2.11, 2.14, 2.21, 2.24 and 2.34 Å; nearest metal In at 3.03 Å", "from_the_defect_Å": 4.46, "in_the_perfect_film": "O at 2.11, 2.15, 2.16, 2.23, 2.32 and 2.40 Å; nearest metal Ga at 3.00 Å", "moved_from_there_Å": 0.15, "s_electrons_gained_in_r²SCAN": 0.05, "in_the_perfect_film_in_r²SCAN": {"C_Q_MHz": 219, "η": 0.64}, "C_Q_MHz": {"r²SCAN": 148, "LAK": 149, "HSE06": 155}, "η": {"r²SCAN": 0.32, "LAK": 0.26, "HSE06": 0.34}}], "other_atoms_within_4_Å": {"columns": "the atom (and its neighbours), its distance from the defect in Å, C_Q in MHz in the perfect film in r²SCAN, the same here in r²SCAN, LAK and HSE06, and η here in r²SCAN", "rows": ["O 134 (InGaZn) 1.94 5.74 4.82 4.42 5.02 0.21", "Ga 29 (5 O, was 4 O) 2.38 8.8 21.1 21.0 21.8 0.15", "O 99 (InGa2) 2.63 5.54 4.45 4.08 4.67 0.72", "In 15 (5 O) 2.78 314 -269 -265 -284 0.70", "In 3 (5 O) 2.81 -139 -131 -130 -138 0.79", "Ga 33 (4 O) 2.86 -10.2 -18.6 -18.6 -19.6 0.85", "Zn 70 (4 O) 2.89 -21.3 18.6 18.9 19.0 0.93", "O 151 (InGa2Zn, was InGa2) 3.09 5.62 -3.29 -3.15 -3.36 0.62", "O 92 (In3Ga) 3.15 2.82 2.62 2.39 2.70 0.28", "O 130 (In2GaZn) 3.26 -1.78 -2.04 -1.94 -2.11 0.82", "O 116 (In2GaZn, was In2Ga) 3.41 4.77 4.05 3.62 4.36 0.41", "O 76 (In3) 3.44 4.80 4.82 4.40 5.04 0.56", "O 159 (InGa2) 3.61 5.15 -4.99 -4.80 -5.11 0.97", "Ga 30 (4 O) 3.62 -12.1 14.9 14.9 15.5 0.96", "O 157 (Ga2, was Ga2Zn) 3.78 6.43 5.70 5.34 5.91 0.73", "O 144 (In2Ga) 3.90 4.65 5.24 4.69 5.49 0.28"]}, "run_times": ["r²SCAN ground state, with core levels and field gradients, in VASP, 2 runs (168 to 169 atoms): 605 to 637 s each on 16 vCPUs (AMD EPYC).", "LAK ground state, with core levels and field gradients, in VASP (169 atoms): 508 s on 16 vCPUs (Intel Xeon).", "HSE06 ground state, with core levels and field gradients, in VASP (169 atoms): 2,915 s on 16 vCPUs (Intel Xeon)."]}